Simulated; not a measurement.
{"formula": "LuVO4", "space_group": "I4_1/a", "property": "point defect", "of": {"defect": "interstitial V"}, "method": {"name": "HSE06 supercell at one k-point, with the atoms held where r²SCAN left them after a search in PBEsol, and corrected for its size", "program": "VASP 6.6.1, with our DFT code for the band gap and the permittivities, and pydefect 0.10.1 for the correction", "known_error": "This sort of defect wasn't checked systematically, but donors' levels deeper than 0.1 eV were 0.3 eV from measured ones on average, and anion vacancies' 0.5 eV."}, "notes": ["Charges from +5 to −1 were calculated, in a supercell of 60 atoms whose images lie 9.6 Å apart. There, at one mean-value k-point, away from Γ, VASP relaxed 33 defect structures with PBEsol, and then, with r²SCAN, the best at each charge that the defect held. A relaxation stops, often at its first step in the second functional, once it is predicted to gain under 4 meV more in the first or 8 meV in the second, and that gain is counted. One that runs out of steps may have up to 50 meV left. The size correction (after Kumagai and Oba) uses a static permittivity of 12.2 to 17.7 by axis.", "Only its likeliest places were calculated, so a lower one may have been missed. Only the nearest neighbours are listed, so longer bonds may be left out.", "The remaining notes are on the crystal's structure and ground state.", "A real form can lie above another if it is made at high pressure or temperature. DFT can also misrank two forms, as r²SCAN puts rutile above anatase, and hcp Co above bcc.", "In our tests on thirteen oxides of pentavalent V, the gap in r²SCAN was from 13% narrower than the measured one to 30% wider, and more often wider."], "caution": "Some of these results are doubtful; see the notes after them.", "structure": {"origin_choice": 2, "cell": {"a": 4.97, "c": 10.991}, "sites": [["Lu", "4a", 0, 0.25, 0.125], ["V", "4b", 0, 0.25, 0.625], ["O", "16f", 0.1502, 0.006, 0.2938]], "relaxed_in": "r²SCAN", "starting_structure": "a calculated one from the Materials Project"}, "values": {"host_band_gap_eV": 4.17, "stable_charges": [5, 4, 3, 2, 0], "transition_levels": [{"charges": "+5/+4", "above_valence_band_eV": 1.01, "below_conduction_band_eV": 3.16}, {"charges": "+4/+3", "above_valence_band_eV": 1.14, "below_conduction_band_eV": 3.03}, {"charges": "+3/+2", "above_valence_band_eV": 1.93, "below_conduction_band_eV": 2.24}, {"charges": "+2/0", "above_valence_band_eV": 2.57, "below_conduction_band_eV": 1.61}]}, "ground_state": {"method": "r²SCAN", "program": "our DFT code", "energy_above_hull_meV_per_atom": 21, "magnetic_order": "none"}, "notes_on_the_results": {"notes": ["VASP then ran HSE06 on seven of the defect's structures and on the perfect cell, with the atoms held. Those are the states that were stable in r²SCAN or might become so, with any other spin that lay lowest in PBEsol but that neither of the two could hold, and the hybrid hasn't tested any other charge. The valence-band top is the perfect cell's highest level, moved by r²SCAN's step from its k-point to the true top, and the gap of 4.2 eV is HSE06's by our DFT code.", "As the Fermi level rises through the gap, the defect's charge goes from +5 to +4, then +3, then +2, then 0. (+5/+4) lies 1.01 eV above the valence-band top and 3.16 eV below the conduction-band bottom. (+4/+3) lies 1.14 eV above the valence-band top and 3.03 eV below the conduction-band bottom. (+3/+2) lies 1.93 eV above the valence-band top and 2.24 eV below the conduction-band bottom. (+2/0) lies 2.57 eV above the valence-band top and 1.61 eV below the conduction-band bottom. It takes more than one electron at once (negative U), and there the charge +1 lies 0.13 eV higher. No negative state was found to be stable in the gap (though the crossing (0/−1) lies only 0.01 eV inside the conduction band).", "Counting from the valence-band top, the study from r²SCAN's energies, in the same gap, has (+5/+4) at 1.11 eV; (+4/+3) at 1.41 eV; (+3/+2) at 2.11 eV; (+2/+1) at 2.70 eV; (+1/0) at 3.10 eV; (0/−1) at 3.67 eV.", "At a charge of +3, with two unpaired electrons and 90% of the atoms' spin on two V, it has 6 O at 1.80 to 2.05 Å. At a charge of +2, with three unpaired electrons and 89% of the atoms' spin on two V, it has 6 O at 1.91 to 2.01 Å. At a charge of +4, with one unpaired electron and 89% of the atoms' spin on two V, it has 6 O at 1.85 to 1.93 Å. At a charge of +5, it has 6 O at 1.74 to 1.97 Å. At a charge of 0, with three unpaired electrons and 95% of the atoms' spin on four V, it has 6 O at 1.92 to 2.03 Å and 1 V at 2.33 Å.", "At a charge of +1, HSE06 leaves a force of 1.9 eV/Å, net of any in the perfect cell, on an atom of a localised state that misses being stable by 0.13 eV, so that state might gain up to some tenths of an eV by relaxing.", "Where V has a partly filled d or f shell, its levels are less sure, since its structures and spins come from semilocal functionals, and a hybrid too can misplace such a shell. At a charge of +5 the correction for the cell's size is 4.1 eV. It takes the charge as a point, and hasn't been tested here at so high a charge, so what rests on that state is less sure than usual.", "In r²SCAN another spin lay about as low at a charge of +2. The hybrid may not have been run with that spin, so such a charge may be more stable than it seems here.", "The charge +4 is stable by only 0.06 eV, which is within this method's error, so it may not be stable at all. In such a compound of V, HSE06's gap may be too wide as well as too narrow, and the levels' depths err with it.", "The remaining notes are on the crystal's structure and ground state.", "The crystal's relaxation began in space group C2/c with 12 atoms in the primitive cell, and ended within 0.03 Å of the higher symmetry of space group I4_1/a.", "The crystal lies 21 meV per atom above another structure of this formula, a measured one (COD 9013518) in space group I4_1/amd."]}, "run_times": {"this_property": ["Our DFT code, r²SCAN single point (12 atoms, 75 k-points): 6 s on 4 vCPUs (AMD EPYC).", "Our DFT code, HSE06 single point with band energies (12 atoms, 75 k-points, bands at 2 k-points): 39 s on 16 vCPUs (AMD EPYC).", "Our DFT code, r²SCAN single point with band energies (12 atoms, 128 k-points, bands at 4 k-points): 9 s on 4 vCPUs (AMD EPYC).", "Our DFT code, r²SCAN DFPT Γ-point phonons, permittivity and Born charges with their ground state (12 atoms, 128 k-points, further k-points of its own for the field's response): 24 s on 16 vCPUs (AMD EPYC).", "pydefect, finite-size charge corrections, 47 runs: 2 to 4 s each on 4 vCPUs, summing to 2.0 min.", "Its runs, timed or not, include those on the perfect crystal, and the semilocal search for the defect's structures."]}}